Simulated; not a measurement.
{"formula": "SrV2O6", "space_group": "Pnma", "property": "surface energy and band edges", "of": {"face": "(0 1 0)", "termination": "SrV2O6, with SrV2O6 at 1.82 Å beneath it as cut"}, "method": {"name": "r²SCAN on a slab, with HSE06 for the band edges that are marked so", "program": "dft", "known_error": "In our tests on ten faces, ionisation energies were on average 0.4 eV off in HSE06 and 0.8 in r²SCAN, and up to 1.1 and 1.7 too low (MgO), and seven faces' affinities 0.3 and 0.4 eV off on average, and up to 0.9 and 1.2; the surface energy is untested."}, "notes": ["The band edges are the crystal's own, and leave out the face's states in the gap.", "The cut breaks 9.7 Sr–O (2.58 to 2.63 Å) and 6.5 V–O (1.91 Å) bonds per nm², for the two new faces together.", "The slab is bare and stoichiometric. A learned potential (PET-OMat) chose its cut and starting positions, from which r²SCAN relaxed it, with its middle held. A reconstruction may have been missed.", "The remaining notes are on the crystal's structure and ground state.", "In our tests on thirteen oxides of pentavalent V, the gap in r²SCAN was from 13% narrower than the measured one to 30% wider, and more often wider."], "structure": {"cell": {"a": 9.689, "b": 3.646, "c": 12.715}, "sites": [["Sr", "4c", 0.1338, 0.25, 0.1175], ["V", "4c", 0.0025, 0.25, 0.6324], ["V", "4c", 0.2427, 0.25, 0.4067], ["O", "4c", 0.0336, 0.25, 0.404], ["O", "4c", 0.1711, 0.25, 0.608], ["O", "4c", 0.2817, 0.25, 0.2842], ["O", "4c", 0.3078, 0.25, 0.9307], ["O", "4c", 0.3927, 0.25, 0.4751], ["O", "4c", 0.4744, 0.25, 0.7401]], "relaxed_in": "r²SCAN", "starting_structure": "a measured one from the Crystallography Open Database", "slab": {"atoms": 180, "thickness_A": 18.2, "surface_cell": {"a": 9.69, "b": 12.72, "gamma": 90.0}}}, "values": {"surface_energy_J_per_m2": 0.66, "ionisation_energy_eV": 7.18, "electron_affinity_eV": 4.09, "ionisation_energy_hse06_eV": 7.93, "electron_affinity_hse06_eV": 3.6, "gap_at_face_eV": 2.7, "filled_surface_states_above_valence_top_eV": 0.39, "tensile_surface_stress_averaged_over_directions_N_per_m": 1.1, "outer_atoms_move_out_from_slab_middle_A": {"Sr": -0.05, "V": -0.08, "O": {"least": -0.22, "greatest": 0.71}}}, "ground_state": {"method": "r²SCAN", "program": "dft", "energy_above_hull_meV_per_atom": 0, "magnetic_order": "none"}, "run_times": {"this_property": ["The learned potential PET-OMat, first guess at the structure, which DFT may not use (36 atoms): 9 s on 4 vCPUs (Intel Xeon).", "The learned potential PET-OMat, screening and relaxations of candidate slabs, 4 runs: from 2.4 min (at most 128 atoms, 1 face) to 16 min (at most 200 atoms, 5 faces) on 16 vCPUs, summing to 29 min.", "r²SCAN relaxation in a fixed cell, 6 runs (cell with vacuum): from 41 s (36 atoms, 10 k-points, 5 steps) to 34 min (180 atoms, 4 k-points, 9 steps) on 16 vCPUs, summing to 66 min.", "r²SCAN single point, 7 runs (cell with vacuum): from 15 s (36 atoms, 18 k-points) to 5.4 min (180 atoms, 6 k-points) on 16 vCPUs, summing to 12 min.", "r²SCAN single point, 4 runs (36 atoms): from 19 s to 36 s (both of those: 36 k-points) on 4 vCPUs (AMD EPYC), summing to 1.9 min.", "r²SCAN single point with band energies, 3 runs (cell with vacuum): from 71 s (72 atoms, 18 k-points, bands at 21 k-points) to 12 min (180 atoms, 6 k-points, bands at 12 k-points) on 16 vCPUs (AMD EPYC), summing to 17 min.", "r²SCAN single point with band energies, 2 runs (36 atoms, bands at 1 k-point): 22 s (12 k-points) and 54 s (24 k-points) on 4 vCPUs (AMD EPYC).", "HSE06 single point with band energies (36 atoms, 12 k-points, bands at 5 k-points): 1.9 min on 16 vCPUs (AMD EPYC).", "HSE06 single point (36 atoms, 8 k-points, cell with vacuum): 5.8 min on 16 vCPUs (AMD EPYC).", "HSE06 single point (108 atoms, 2 k-points, cell with vacuum): 24 min on 32 vCPUs (AMD EPYC).", "Together these used 48 vCPU-hours.", "These runs were for 3 cuts of its faces together."]}}